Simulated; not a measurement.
{"formula": "Rb3PO4", "space_group": "Pnma", "property": "surface energy and band edges", "of": {"face": "(1 0 0)", "termination": "O, with 2 Rb at 0.98 Å beneath it as cut"}, "method": {"name": "r²SCAN on a slab, with HSE06 for the band edges that are marked so", "program": "dft", "known_error": "In our tests on ten faces, ionisation energies were on average 0.4 eV off in HSE06 and 0.8 in r²SCAN, and up to 1.1 and 1.7 too low (MgO), and seven faces' affinities 0.3 and 0.4 eV off on average, and up to 0.9 and 1.2; the surface energy is untested."}, "notes": ["The band edges are the crystal's own, and leave out the face's states in the gap.", "The cut breaks 19.1 Rb–O (2.72 to 3.01 Å) bonds per nm², for the two new faces together.", "The slab is bare and stoichiometric. A learned potential (PET-OMat) chose its cut and starting positions, from which r²SCAN relaxed it, with its middle held. A reconstruction may have been missed.", "The remaining notes are on the crystal's structure and ground state.", "The gap in r²SCAN is typically 20 to 30% too narrow, by our tests."], "caution": "Some of these results are doubtful; see the notes after them.", "structure": {"cell": {"a": 11.674, "b": 8.439, "c": 6.188}, "sites": [["Rb", "4c", 0.0716, 0.25, 0.1369], ["Rb", "8d", 0.1438, 0.0076, 0.6913], ["P", "4c", 0.3856, 0.25, 0.7805], ["O", "4c", 0.2722, 0.25, 0.9119], ["O", "4c", 0.4875, 0.25, 0.9427], ["O", "8d", 0.1084, 0.5988, 0.1385]], "relaxed_in": "r²SCAN", "starting_structure": "a calculated one from the Materials Project", "slab": {"atoms": 64, "thickness_A": 23.3, "surface_cell": {"a": 6.19, "b": 8.44, "gamma": 90.0}}}, "values": {"surface_energy_J_per_m2": 0.45, "ionisation_energy_eV": 5.09, "electron_affinity_eV": 0.67, "ionisation_energy_hse06_eV": 5.89, "electron_affinity_hse06_eV": 0.47, "gap_at_face_eV": 3.53, "filled_surface_states_above_valence_top_eV": 0.52, "empty_surface_states_below_conduction_bottom_eV": 0.37, "tensile_surface_stress_averaged_over_directions_N_per_m": 0.3, "outer_atoms_move_out_from_slab_middle_A": {"O": -0.14}}, "ground_state": {"method": "r²SCAN", "program": "dft", "energy_above_hull_meV_per_atom": 0, "magnetic_order": "none"}, "notes_on_the_results": {"notes": ["The lowest of the face's empty states lies only 1.04 eV under the vacuum level, and so may reach well outside the face."]}, "run_times": {"this_property": ["The learned potential PET-OMat, first guess at the structure, which DFT may not use (32 atoms): 10 s on 4 vCPUs (AMD EPYC).", "The learned potential PET-OMat, screening and relaxations of candidate slabs, 3 runs (at most 128 atoms): from 77 s (1 face) to 13 min (12 faces) on 16 vCPUs, summing to 18 min.", "r²SCAN relaxation in a fixed cell, 6 runs (cell with vacuum): from 15 s (32 atoms, 6 k-points, 5 steps) to 2.3 min (160 atoms, 4 k-points, 7 steps) on 16 vCPUs, summing to 5.3 min.", "r²SCAN single point, 7 runs (cell with vacuum): from 20 s (64 atoms, 4 k-points) to 2.0 min (160 atoms, 4 k-points) on 16 vCPUs, summing to 5.0 min.", "r²SCAN single point, 5 runs (32 atoms): from 22 s (24 k-points) to 39 s (12 k-points, cell with vacuum) on 4 vCPUs (Intel Xeon), summing to 2.2 min.", "r²SCAN single point with band energies, 3 runs (cell with vacuum): from 61 s (96 atoms, 8 k-points, bands at 14 k-points) to 2.5 min (160 atoms, 4 k-points, bands at 12 k-points) on 16 vCPUs, summing to 4.7 min.", "r²SCAN single point with band energies, 2 runs (32 atoms, bands at 1 k-point): 16 s (12 k-points) and 20 s (18 k-points) on 4 vCPUs (Intel Xeon).", "HSE06 single point with band energies (32 atoms, 12 k-points, bands at 1 k-point): 19 s on 16 vCPUs (AMD EPYC).", "HSE06 single point, 3 runs (4 k-points, cell with vacuum): from 25 s (32 atoms) to 4.1 min (96 atoms) on 16 vCPUs (AMD EPYC), summing to 5.9 min.", "Together these used 11 vCPU-hours.", "These runs were for 3 cuts of its faces together."]}}